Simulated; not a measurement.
{"formula": "SnTe2S6", "space_group": "C2/m", "property": "Seebeck coefficient against doping and temperature", "of": {"carriers": "electrons"}, "method": {"name": "Boltzmann equation at a constant relaxation time, on r²SCAN's bands with spin–orbit coupling and without rVV10", "program": "The DFT code and BoltzTraP2 26.3.1", "known_error": "In our tests on 18 doped crystals with gaps under 1 eV in r²SCAN, it missed 76 measured coefficients by 24 μV/K in the median, and nine in ten by under 100."}, "notes": ["BoltzTraP2 interpolated the bands from 546 k-points that symmetry leaves distinct, and misses further points near the edges by about 1 meV.", "Each mass is that of one parabolic band with as many electrons and the same conductivity or Seebeck coefficient. Those are of the electrons alone, and count the undoped crystal's own among them.", "The values without an axis are for grains of all orientations side by side. In so low a symmetry the axes are the conductivity's principal ones, which are found anew at each doping and temperature.", "While one sign of carrier conducts, the coefficient depends on how the relaxation time changes with energy, and not on its length. The second set of values has scattering in proportion to the density of states, which in doped crystals missed measurements by more, nearly always falling short, and sometimes had the wrong sign.", "Doping only moves the Fermi level in the static crystal's bands, which is crude at 10²¹ per cm³. Phonon drag and polarons are left out, and whether the crystal can be so doped or so heated isn't calculated.", "The remaining notes are on the crystal's structure and ground state.", "Without spin–orbit coupling, a narrow gap in r²SCAN+rVV10 of a compound of Sb, Te, Hg or Tl can be too wide as well as too narrow."], "caution": "Some of these results are doubtful; see the notes after them.", "values": {"net_doping_per_cm3": [1e+18, 1e+19, 1e+20, 1e+21], "seebeck_coefficient_microvolt_per_K": {"300 K": [-398, -213, -90, -39], "600 K": [-524, -332, -168, -71], "900 K": [-329, -402, -231, -100]}, "seebeck_coefficient_with_scattering_by_density_of_states_microvolt_per_K": {"300 K": [-327, -142, -19, 12], "600 K": [-426, -233, -68, 7], "900 K": [-420, -300, -120, -8]}, "seebeck_coefficient_by_axis_microvolt_per_K": {"best conducting": {"300 K": [-401, -216, -100, -39], "600 K": [-538, -346, -183, -69], "900 K": [-393, -417, -242, -94]}, "second": {"300 K": [-393, -206, -76, -35], "600 K": [-502, -309, -140, -76], "900 K": [-255, -374, -207, -113]}, "third": {"300 K": [-415, -231, -87, -45], "600 K": [-529, -337, -163, -86], "900 K": [-148, -395, -234, -119]}}, "conductivity_over_relaxation_time_1e18_per_ohm_m_s": {"300 K": [0.092, 0.89, 7.3, 36], "600 K": [0.073, 0.71, 6.1, 34], "900 K": [0.13, 0.55, 4.9, 31]}, "conductivity_over_relaxation_time_by_axis_1e18_per_ohm_m_s": {"best conducting": {"300 K": [0.15, 1.5, 12, 81], "600 K": [0.13, 1.2, 11, 73], "900 K": [0.22, 1.0, 9.4, 64]}, "second": {"300 K": [0.11, 1.1, 8.0, 20], "600 K": [0.08, 0.78, 6.1, 22], "900 K": [0.13, 0.54, 4.5, 23]}, "third": {"300 K": [0.014, 0.14, 1.3, 5.4], "600 K": [0.012, 0.12, 1.1, 5.5], "900 K": [0.025, 0.095, 0.83, 5.4]}}, "undoped_seebeck_coefficient_microvolt_per_K": {"600 K": -336, "900 K": -188}, "undoped_seebeck_coefficient_with_scattering_by_density_of_states_microvolt_per_K": {"600 K": -662, "900 K": -427}, "undoped_seebeck_coefficient_by_axis_microvolt_per_K": {"best conducting": {"600 K": -452, "900 K": -279}, "second": {"600 K": -233, "900 K": -96}, "third": {"600 K": -42, "900 K": 54}}, "undoped_conductivity_over_relaxation_time_1e18_per_ohm_m_s": {"600 K": 0.0042, "900 K": 0.1}, "undoped_conductivity_over_relaxation_time_by_axis_1e18_per_ohm_m_s": {"best conducting": {"600 K": 0.0068, "900 K": 0.17}, "second": {"600 K": 0.005, "900 K": 0.11}, "third": {"600 K": 0.0009, "900 K": 0.023}}, "undoped_carriers_of_each_sign_per_cm3": {"600 K": 4.3e+16, "900 K": 1.3e+18}, "fermi_level_above_the_conduction_band_bottom_eV": {"300 K": [-0.05, 0.02, 0.13, 0.34], "600 K": [-0.18, -0.05, 0.09, 0.32], "900 K": [-0.29, -0.16, 0.03, 0.29]}, "conductivity_mass_in_electron_masses": {"300 K": [0.31, 0.32, 0.39, 0.79], "600 K": [0.39, 0.4, 0.46, 0.84], "900 K": [0.52, 0.52, 0.58, 0.92]}, "seebeck_mass_in_electron_masses": {"300 K": [0.48, 0.5, 0.69, 1.3], "600 K": [0.64, 0.66, 0.77, 1.2], "900 K": [0.82, 0.82, 0.9, 1.2]}, "highest_power_factor_over_relaxation_time_1e10_W_per_m_K2_s": {"300 K": 6.0, "600 K": 19, "900 K": 33}, "doping_at_that_power_factor_per_cm3": {"300 K": 1e+20, "600 K": 3e+20, "900 K": 5e+20}, "seebeck_coefficient_at_that_power_factor_microvolt_per_K": {"300 K": -80, "600 K": -118, "900 K": -135}, "with_a_coefficient_of_at_least_100_microvolt_per_K": {"highest_power_factor_over_relaxation_time_1e10_W_per_m_K2_s": {"300 K": 5.8}, "doping_at_that_power_factor_per_cm3": {"300 K": 7e+19}, "seebeck_coefficient_at_that_power_factor_microvolt_per_K": {"300 K": -101}}, "gap_of_these_bands_eV": 0.83}, "structure": {"cell": {"a": 16.111, "b": 3.753, "c": 7.366, "beta": 100.21}, "sites": [["Sn", "2a", 0, 0, 0], ["Te", "4i", 0.3361, 0, 0.6772], ["S", "4i", 0.1585, 0, 0.0524], ["S", "4i", 0.1547, 0, 0.5658], ["S", "4i", 0.4973, 0, 0.7528]], "relaxed_in": "r²SCAN+rVV10", "starting_structure": "a calculated one from the Alexandria database"}, "ground_state": {"method": "r²SCAN+rVV10", "program": "dft", "energy_above_hull_meV_per_atom": 63, "magnetic_order": "none"}, "notes_on_the_results": {"notes": ["The undoped crystal's own electrons and holes change the coefficient by 10 μV/K or more up to 10¹⁹ per cm³ at 900 K, and the second set's often at heavier doping and lower temperature too. Those values hang on the gap, and on giving electrons and holes the same relaxation time. r²SCAN usually makes a gap too narrow. HSE06 gives these bands a gap of 1.13 eV.", "The bands have a gap of 0.83 eV, against a gap of 0.90 eV without spin–orbit coupling.", "Within 0.3 eV of their bottom, the conduction bands have minima at the zone-boundary point k = (1, 0, −0.5) (one valley), at Γ (one valley, 0.08 eV higher), at the zone-boundary point k = (0, 0, 0.5) (one valley, 0.18 eV higher), at the zone-boundary point k = (1, 0, −0.5) (one valley, 0.29 eV higher) and further off at other points. Here k is in the reciprocal axes of the conventional cell. Valleys with a barrier of under 15 meV between them count as one.", "The undoped values hang on the gap, and the coefficient above all on the assumption that electrons and holes have the same relaxation time. At 600 K they hold only for a perfect crystal, since a real one's defects can outnumber so few carriers. At 300 K the gap is too wide for the sums to give them.", "The highest power factor is sought among the dopings of 10¹⁷ to 10²¹ per cm³ that give the coefficient the carriers' own sign, and leave the Fermi level within 0.5 eV of the gap. At 300 K its coefficient is under 100 μV/K in size, so the carriers' own conduction of heat would leave a poor thermoelectric."]}, "run_times": {"this_property": ["r²SCAN single point, 2 runs (9 atoms): 7 s (48 k-points) and 14 s (200 k-points) on 4 vCPUs (AMD EPYC).", "r²SCAN single point with band energies (9 atoms, 120 k-points, bands at 197 k-points): 10 s on 16 vCPUs (AMD EPYC).", "r²SCAN single point with band energies, 3 runs (9 atoms, 120 k-points): from 12 s (bands at 15 k-points) to 18 s (bands at 56 k-points) on 4 vCPUs (AMD EPYC), summing to 44 s.", "r²SCAN+SOC single point with band energies, 3 runs (9 atoms, 96 k-points): from 21 s (bands at 259 k-points) to 60 s (bands at 269 k-points) on 16 vCPUs, summing to 1.7 min.", "BoltzTraP2, band interpolation and Boltzmann transport (9 atoms, 7 bands, 546 irreducible k-points): 7 s on 4 vCPUs (Intel Xeon).", "BoltzTraP2, band interpolation and search for valleys (9 atoms, 7 bands, 546 irreducible k-points): 5 s on 4 vCPUs (Intel Xeon).", "Together these used 36 vCPU-minutes."]}}